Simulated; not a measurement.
{"formula": "MoO3", "space_group": "Cmcm", "property": "electronic permittivity and Born charges", "method": {"name": "HSE06 perturbation theory, with the ions held, on the structure from r²SCAN+rVV10", "program": "dft", "known_error": "In our tests of HSE06 on 19 crystals without moments, the electronic permittivity was typically 2% from the measured one, and at worst 35% too low."}, "notes": ["The indices and the reflectance, at normal incidence, hold well below the gap and above the vibrations, and the polarisability is by Clausius and Mossotti's relation. A single permittivity is a mean over directions, and the single index and the reflectance follow from the mean electronic permittivity. The principal indices are listed lowest first, and the birefringence is their spread.", "Tensors have x along a and y in the plane of a and b, and a Born tensor is that of the atom at its site's listed position, with a row for each direction of the field. An element's sites are numbered in the structure's order."], "caution": "Some of these results are doubtful; see the notes after them.", "values": {"electronic_permittivity": 6.31, "refractive_index": 2.51, "principal_refractive_indices": [1.976, 2.562, 2.911], "birefringence": 0.935, "reflectance_below_the_gap": 0.185, "electronic_polarisability_Å3_per_formula_unit": 7.49, "electronic_permittivity_tensor": [[8.47, 0, 0], [0, 3.9, 0], [0, 0, 6.56]], "born_charges_e": [{"site": "Mo", "mean": 8.76, "tensor": [[12.25, 0, 0], [0, 4.77, 0], [0, 0, 9.25]]}, {"site": "O1", "mean": -1.24, "tensor": [[-0.84, 0, 0], [0, -2.35, 0], [0, 0, -0.53]]}, {"site": "O2", "mean": -3.98, "tensor": [[-9.38, 0, 0], [0, -0.79, 0], [0, 0, -1.76]]}, {"site": "O3", "mean": -3.54, "tensor": [[-2.03, 0, 0], [0, -1.64, 0], [0, 0, -6.96]]}]}, "measured": ["Measured on MoO3 (Pnma): electronic permittivity 5.7.", "Measured on MoO3 (Pnma): electronic permittivity 5 (300 K, average over directions).", "Measured on MoO3 (Pnma): refractive index 2.3."], "structure": {"cell": {"a": 3.744, "b": 14.083, "c": 3.725}, "sites": [["Mo", "4c", 0, 0.1058, 0.25], ["O", "4c", 0, 0.2239, 0.25], ["O", "4c", 0, 0.5847, 0.25], ["O", "4c", 0, 0.931, 0.25]], "relaxed_in": "r²SCAN+rVV10", "starting_structure": "a calculated one from the Materials Project"}, "ground_state": {"method": "r²SCAN+rVV10", "program": "dft", "energy_above_hull_meV_per_atom": 47, "magnetic_order": "none"}, "notes_on_the_results": {"notes": ["The field's k-mesh was a little too coarse. So the response is corrected by two thirds of the change that r²SCAN shows from that mesh to a converged one, since HSE06's electronic permittivity changed by about that share in our tests. Uncorrected, its mean is 6.25.", "Light that passes straight through the layers has indices of 2.562 and 2.911, which differ by 0.349.", "Where the gap without exact exchange is narrow or closed, as it is here, HSE06's electronic permittivity can be far off.", "The structure's stability wasn't tested in HSE06. In r²SCAN+rVV10 a vibration at Γ is imaginary, at 292i cm⁻¹.", "The remaining notes are on the crystal's structure and ground state.", "The crystal lies 47 meV per atom above another structure of this formula, in space group P2_1/c.", "In r²SCAN+rVV10, a gap as narrow as this crystal's is often half the real one, or less."]}, "run_times": {"this_property": ["HSE06 single point (8 atoms, 72 k-points): 15 s on 16 vCPUs (AMD EPYC).", "HSE06 DFPT permittivity and Born charges with their ground state, 2 runs (8 atoms): 6.0 min (72 k-points) and 12 min (324 k-points) on 16 vCPUs.", "r²SCAN DFPT permittivity and Born charges with their ground state, 2 runs (8 atoms): 94 s (324 k-points) and 6.0 min (280 k-points, 1,568-point k-mesh for the field's response in a reduced basis) on 16 vCPUs (Intel Xeon).", "Together these used 6.9 vCPU-hours."]}}